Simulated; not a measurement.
{"series": "Binding of L, with a charge of 0, to give Mn(II) with 1 × L, at a net charge of +2", "what_changes": "the ligand L", "about": "These values are gathered from the members' own records, and the series may have further members that aren't given here. A pair of members is compared in the methods that have both. The methods disagree on it if two put it in opposite orders, each by more than any stated margin, and it's otherwise too close to tell if one is within that margin. Signs are counted likewise. A percentage is null where the mean size is within the margin. Agreement between methods doesn't show that they're right.", "quantities": [{"quantity": "log₁₀ K of binding, with 12 outer waters", "methods_and_checks": ["Single points in def2-TZVPD and SMD water, with any CCSD(T) in a local approximation (DLPNO) and near its basis limit, on B3LYP-D4's structures and vibrations of the lowest forms that a learned potential proposed, at 25 °C. Any CCSD(T) has ωB97M-V's outer waters. All methods share their arrangements, which scatter by about 6 kJ/mol a solute, so small differences between members may be chance. Against 553 binding constants that were measured, or follow from measured constants, ωB97M-V's values with 12 outer waters were 2.5 powers of ten off on average (50% of their mean size), with a mean error of +1.8. The other methods' average misses were: PBE0-D3(BJ) 3.3, r²SCAN-D4 2.9, CCSD(T) 2.5 (on 131). Between like-charged cases that differ only in the ion or the ligand, the 2741 changes were off by 67% of their measured mean size, and 92% of the 1754 of a power of ten or more had the right sign. Within one oxidation state, the 2708 changes were off by 67% of their measured mean size, and 92% of the 1736 of a power of ten or more had the right sign. The check of ωB97M-V, whose marks were 2 powers of ten, 50% and 85%, was missed."], "members": [{"member": "1,2,4-triazole, as C₂H₃N₃", "note": "[Mn(H₂O)₆]²⁺ + C₂H₃N₃ ⇌ [Mn(C₂H₃N₃)(H₂O)₅]²⁺ + H₂O.", "ωB97M-V": 2.4, "PBE0-D3(BJ)": 2.7, "r²SCAN-D4": 2.6}, {"member": "ammonia, as NH₃", "note": "[Mn(H₂O)₆]²⁺ + NH₃ ⇌ [Mn(NH₃)(H₂O)₅]²⁺ + H₂O.", "ωB97M-V": 3.8, "PBE0-D3(BJ)": 3.6, "r²SCAN-D4": 3.3}, {"member": "benzotriazole, as C₆H₅N₃", "note": "[Mn(H₂O)₆]²⁺ + C₆H₅N₃ ⇌ [Mn(C₆H₅N₃)(H₂O)₅]²⁺ + H₂O.", "ωB97M-V": 0.2, "PBE0-D3(BJ)": 0.5, "r²SCAN-D4": 0.3}, {"member": "ethanolamine, as C₂H₇NO", "note": "[Mn(H₂O)₆]²⁺ + C₂H₇NO ⇌ [Mn(C₂H₇NO)(H₂O)₄]²⁺ + 2 H₂O. Its record lists a doubt.", "ωB97M-V": 3.0, "PBE0-D3(BJ)": 3.7, "r²SCAN-D4": 2.8}, {"member": "ethylenediamine, as C₂H₈N₂", "note": "[Mn(H₂O)₆]²⁺ + C₂H₈N₂ ⇌ [Mn(C₂H₈N₂)(H₂O)₄]²⁺ + 2 H₂O. Its record lists a doubt.", "ωB97M-V": 6.8, "PBE0-D3(BJ)": 7.6, "r²SCAN-D4": 6.1}, {"member": "hydroxylamine, as NH₂OH", "note": "[Mn(H₂O)₆]²⁺ + NH₂OH ⇌ [Mn(NH₂OH)(H₂O)₅]²⁺ + H₂O.", "ωB97M-V": 1.8, "PBE0-D3(BJ)": 3.2, "r²SCAN-D4": 2.9}, {"member": "imidazole, as C₃H₄N₂", "note": "[Mn(H₂O)₆]²⁺ + C₃H₄N₂ ⇌ [Mn(C₃H₄N₂)(H₂O)₅]²⁺ + H₂O.", "ωB97M-V": 2.0, "PBE0-D3(BJ)": 2.2, "r²SCAN-D4": 2.0}, {"member": "pyrazole, as C₃H₄N₂", "note": "[Mn(H₂O)₆]²⁺ + C₃H₄N₂ ⇌ [Mn(C₃H₄N₂)(H₂O)₅]²⁺ + H₂O.", "ωB97M-V": 2.9, "PBE0-D3(BJ)": 2.7, "r²SCAN-D4": 2.8}], "agreement": {"margin": 0.5, "all methods": {"on_each_member's_sign": {"agree": 7, "disagree": 0, "too_close_to_tell": 1}, "on_each_pair's_order": {"agree": 16, "disagree": 0, "too_close_to_tell": 12}}, "PBE0-D3(BJ) against ωB97M-V": {"on_each_member's_sign": {"agree": 7, "disagree": 0, "too_close_to_tell": 1}, "on_each_pair's_order": {"agree": 18, "disagree": 0, "too_close_to_tell": 10}, "mean_difference": 0.413, "mean_absolute_difference_as_percent_of_the_mean_size": 17.9, "mean_absolute_difference_in_changes_between_members_as_percent_of_their_mean_size": 29.6}, "r²SCAN-D4 against ωB97M-V": {"on_each_member's_sign": {"agree": 7, "disagree": 0, "too_close_to_tell": 1}, "on_each_pair's_order": {"agree": 17, "disagree": 0, "too_close_to_tell": 11}, "mean_difference": -0.0125, "mean_absolute_difference_as_percent_of_the_mean_size": 12.7, "mean_absolute_difference_in_changes_between_members_as_percent_of_their_mean_size": 28.6}}}, {"quantity": "log₁₀ K of binding, with no outer waters", "methods_and_checks": ["Single points in def2-TZVPD and SMD water, with any CCSD(T) in a local approximation (DLPNO) and near its basis limit, on B3LYP-D4's structures and vibrations of the lowest forms that a learned potential proposed, at 25 °C. Each species' form was chosen by ωB97M-V, allowing for outer waters, and so needn't be its lowest without them, or in another method. Against 553 binding constants that were measured, or follow from measured constants, ωB97M-V's values with no outer waters were 9.3 powers of ten off on average (185% of their mean size), with a mean error of +9.3. The other methods' average misses were: PBE0-D3(BJ) 10.0, r²SCAN-D4 10.1, LC-ωPBE-D3(BJ) 10.4, CCSD(T) 9.1 (on 188). Between like-charged cases that differ only in the ion or the ligand, the 2741 changes were off by 121% of their measured mean size, and 93% of the 1754 of a power of ten or more had the right sign. Within one oxidation state, the 2708 changes were off by 120% of their measured mean size, and 93% of the 1736 of a power of ten or more had the right sign. The check of ωB97M-V, whose marks were 2 powers of ten, 50% and 85%, was missed."], "members": [{"member": "1,2,4-triazole, as C₂H₃N₃", "note": "[Mn(H₂O)₆]²⁺ + C₂H₃N₃ ⇌ [Mn(C₂H₃N₃)(H₂O)₅]²⁺ + H₂O.", "ωB97M-V": -0.2, "PBE0-D3(BJ)": 0.4, "r²SCAN-D4": -0.2, "LC-ωPBE-D3(BJ)": 0.6}, {"member": "ammonia, as NH₃", "note": "[Mn(H₂O)₆]²⁺ + NH₃ ⇌ [Mn(NH₃)(H₂O)₆]²⁺.", "ωB97M-V": 0.0, "PBE0-D3(BJ)": 0.0, "r²SCAN-D4": 0.4, "LC-ωPBE-D3(BJ)": -0.2}, {"member": "benzotriazole, as C₆H₅N₃", "note": "[Mn(H₂O)₆]²⁺ + C₆H₅N₃ ⇌ [Mn(C₆H₅N₃)(H₂O)₅]²⁺ + H₂O.", "ωB97M-V": -0.8, "PBE0-D3(BJ)": -0.2, "r²SCAN-D4": -0.6, "LC-ωPBE-D3(BJ)": 0.2}, {"member": "ethanolamine, as C₂H₇NO", "note": "[Mn(H₂O)₆]²⁺ + C₂H₇NO ⇌ [Mn(C₂H₇NO)(H₂O)₄]²⁺ + 2 H₂O. Its record lists a doubt.", "ωB97M-V": 4.6, "PBE0-D3(BJ)": 5.1, "r²SCAN-D4": 4.3, "LC-ωPBE-D3(BJ)": 6.0}, {"member": "ethylenediamine, as C₂H₈N₂", "note": "[Mn(H₂O)₆]²⁺ + C₂H₈N₂ ⇌ [Mn(C₂H₈N₂)(H₂O)₄]²⁺ + 2 H₂O. Its record lists a doubt.", "ωB97M-V": 8.7, "PBE0-D3(BJ)": 9.7, "r²SCAN-D4": 8.5, "LC-ωPBE-D3(BJ)": 10.9}, {"member": "hydroxylamine, as NH₂OH", "note": "[Mn(H₂O)₆]²⁺ + NH₂OH ⇌ [Mn(NH₂OH)(H₂O)₅]²⁺ + H₂O.", "ωB97M-V": 0.2, "PBE0-D3(BJ)": 1.1, "r²SCAN-D4": 1.3, "LC-ωPBE-D3(BJ)": 0.9}, {"member": "imidazole, as C₃H₄N₂", "note": "[Mn(H₂O)₆]²⁺ + C₃H₄N₂ ⇌ [Mn(C₃H₄N₂)(H₂O)₅]²⁺ + H₂O.", "ωB97M-V": 1.9, "PBE0-D3(BJ)": 2.4, "r²SCAN-D4": 1.8, "LC-ωPBE-D3(BJ)": 2.9}, {"member": "pyrazole, as C₃H₄N₂", "note": "[Mn(H₂O)₆]²⁺ + C₃H₄N₂ ⇌ [Mn(C₃H₄N₂)(H₂O)₅]²⁺ + H₂O.", "ωB97M-V": 1.3, "PBE0-D3(BJ)": 1.9, "r²SCAN-D4": 1.3, "LC-ωPBE-D3(BJ)": 2.2}], "agreement": {"margin": 0.5, "all methods": {"on_each_member's_sign": {"agree": 4, "disagree": 0, "too_close_to_tell": 4}, "on_each_pair's_order": {"agree": 20, "disagree": 1, "too_close_to_tell": 7}}, "PBE0-D3(BJ) against ωB97M-V": {"on_each_member's_sign": {"agree": 4, "disagree": 0, "too_close_to_tell": 4}, "on_each_pair's_order": {"agree": 23, "disagree": 0, "too_close_to_tell": 5}, "mean_difference": 0.588, "mean_absolute_difference_as_percent_of_the_mean_size": 26.6, "mean_absolute_difference_in_changes_between_members_as_percent_of_their_mean_size": 9.6}, "r²SCAN-D4 against ωB97M-V": {"on_each_member's_sign": {"agree": 5, "disagree": 0, "too_close_to_tell": 3}, "on_each_pair's_order": {"agree": 21, "disagree": 0, "too_close_to_tell": 7}, "mean_difference": 0.138, "mean_absolute_difference_as_percent_of_the_mean_size": 13.0, "mean_absolute_difference_in_changes_between_members_as_percent_of_their_mean_size": 14.1}, "LC-ωPBE-D3(BJ) against ωB97M-V": {"on_each_member's_sign": {"agree": 4, "disagree": 0, "too_close_to_tell": 4}, "on_each_pair's_order": {"agree": 23, "disagree": 0, "too_close_to_tell": 5}, "mean_difference": 0.975, "mean_absolute_difference_as_percent_of_the_mean_size": 46.3, "mean_absolute_difference_in_changes_between_members_as_percent_of_their_mean_size": 21.6}}}, {"quantity": "the product's shortest bond from the centre to that ligand, in Å", "methods_and_checks": ["B3LYP-D4 in C-PCM water, with no outer waters. Each species' form was chosen by ωB97M-V, allowing for outer waters, and so needn't be its lowest without them, or in another method."], "members": [{"member": "1,2,4-triazole, as C₂H₃N₃", "note": "In [Mn(C₂H₃N₃)(H₂O)₅]²⁺.", "B3LYP-D4": 2.209}, {"member": "ammonia, as NH₃", "note": "In [Mn(NH₃)(H₂O)₆]²⁺.", "B3LYP-D4": 2.205}, {"member": "benzotriazole, as C₆H₅N₃", "note": "In [Mn(C₆H₅N₃)(H₂O)₅]²⁺.", "B3LYP-D4": 2.215}, {"member": "ethanolamine, as C₂H₇NO", "note": "In [Mn(C₂H₇NO)(H₂O)₄]²⁺.", "B3LYP-D4": 2.236}, {"member": "ethylenediamine, as C₂H₈N₂", "note": "In [Mn(C₂H₈N₂)(H₂O)₄]²⁺.", "B3LYP-D4": 2.249}, {"member": "hydroxylamine, as NH₂OH", "note": "In [Mn(NH₂OH)(H₂O)₅]²⁺.", "B3LYP-D4": 2.097}, {"member": "imidazole, as C₃H₄N₂", "note": "In [Mn(C₃H₄N₂)(H₂O)₅]²⁺.", "B3LYP-D4": 2.171}, {"member": "pyrazole, as C₃H₄N₂", "note": "In [Mn(C₃H₄N₂)(H₂O)₅]²⁺.", "B3LYP-D4": 2.186}]}]}